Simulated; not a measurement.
{"formula": "BaCoF4", "space_group": "Cmc2_1", "property": "relaxed structure and ground state", "method": {"name": "B3LYP", "program": "dft", "in_general": "The crystal is relaxed with density functional theory in a plane-wave PAW code, using B3LYP, a hybrid functional that was fitted to molecules, with a fifth of exact exchange, with spin. DFT starts from a learned potential's guess (PET-MAD or PET-OMat) where that lies near the starting structure, and from the starting structure too where the guess goes far. A few collinear magnetic orders are tried wherever a moment survives, and the relaxation keeps the starting symmetry unless such an order lowers it. All this is at 0 K, for perfectly ordered crystals, without zero-point energy, spin–orbit coupling, a Hubbard U or long-range dispersion forces. Here r²SCAN relaxes each crystal first and searches its magnetic orders. B3LYP then relaxes it again on a coarser k-mesh, and its energy is corrected to the usual mesh by the change that r²SCAN shows between the two. In HSE06, where we tested it, that leaves an error of about 2 meV per atom in an insulator, and up to 20 in a metal. Where both functionals give a crystal no moments and a gap of over 0.15 eV, and r²SCAN shows that the coarser mesh displaces its structure, that is corrected in the same way.", "caveats": ["The hcp Co that was compared keeps the crystal's symmetry. In our tests in HSE06, a state of its d orbitals with lower symmetry lay up to 0.11 eV per atom below that, though still above fcc Co."]}, "notes": ["The hcp Co that was compared keeps the crystal's symmetry. In our tests in HSE06, a state of its d orbitals with lower symmetry lay up to 0.11 eV per atom below that, though still above fcc Co."], "structure": {"cell": {"a": 4.211, "b": 14.962, "c": 5.973}, "sites": [["Ba", "4a", 0, 0.15, 0], ["Co", "4a", 0, 0.4149, 0.0468], ["F", "4a", 0, 0.079, 0.5614], ["F", "4a", 0, 0.3013, 0.2364], ["F", "4a", 0, 0.339, 0.7686], ["F", "4a", 0, 0.4694, 0.3704]], "relaxed_in": "B3LYP", "starting_structure": "a measured one from the Crystallography Open Database", "before_relaxation": {"space_group": "Cmc2_1", "cell": {"a": 4.217, "b": 14.657, "c": 5.866}, "sites": [["Ba", "4a", 0, 0.1476, 0], ["Co", "4a", 0, 0.4129, 0.0395], ["F", "4a", 0, 0.0796, 0.5461], ["F", "4a", 0, 0.3004, 0.2392], ["F", "4a", 0, 0.3332, 0.7642], ["F", "4a", 0, 0.4716, 0.3604]]}}, "values": {"volume_Å3_per_atom": 15.68, "density_g_per_cm3": 4.81, "formation_energy_eV_per_atom": -3.388, "band_gap_eV": 4.89, "least_direct_gap_eV": 4.89, "magnetic_order": "antiferromagnetic", "net_spin_moment_μB_per_formula_unit": 0.0, "largest_atomic_spin_moment_μB": 2.62}, "measured": ["Measured at an unlisted temperature: a = 4.217 Å, b = 14.657 Å and c = 5.866 Å (Kim et al., Journal of the American Chemical Society, 2010; COD 4103704). The relaxed volume is 3.8% larger. In the measured cell, the relaxed fractional coordinates put every atom within 0.09 Å of its measured place."], "notes_on_the_results": {"notes": ["Relaxed BaCoF₄: space group Cmc2_1, 12 atoms in the primitive cell, 15.68 Å³ per atom, 4.81 g/cm³", "Neighbours: Ba has 11 F at 2.65 to 3.52 Å [2 more F at 4.08 Å]. Co has 6 F at 2.01 to 2.11 Å [CoF₆ octahedron, angles 79 to 98°]. F1 has 2 Co at 2.11 Å (173° apart) and 3 Ba (1 at 2.83, 1 at 3.45 and 1 at 3.52 Å). F2 has 1 Co at 2.04 Å and 3 Ba (1 at 2.67 and 2 at 2.73 Å). F3 has 1 Co at 2.01 Å and 3 Ba (2 at 2.65 and 1 at 3.15 Å). F4 has 2 Co at 2.03 and 2.10 Å (144° apart) and 2 Ba at 2.87 Å. The shortest Ba–Co distance is 3.56 Å and Co–Co 3.92 Å.", "Formation energy: −3.388 eV per atom, from bcc Ba (space group Im-3m), ferromagnetic fcc Co (space group Fm-3m; B3LYP puts this form 191 meV per atom lower than hcp Co) and F₂ molecules.", "Magnetism: antiferromagnetic, with no net moment. Spins are opposed in all of the Co–Co pairs at 3.92 Å and in all at 4.21 Å. The spins form alternating (112) layers, 2.4 Å apart. The pairs that F bridges at over 140° are Co–F–Co at 3.92 Å (144°) and 4.21 Å (173°), all opposed. The moments within atomic spheres, whose radii are about 0.4 of each atom's shortest bond and so grow with it, are Co ±2.62, F2 ±0.03, F3 ±0.04 μB. r²SCAN searched the magnetic orders from nine collinear starts, and its best with opposed spins was then relaxed in B3LYP, as were parallel spins. In B3LYP it lies 23 meV per Co below them. In r²SCAN itself, the best order with opposed spins lies 42 meV per Co below parallel spins.", "This order strains the crystal by up to 0.2% and shifts atoms by up to 0.01 Å, which is averaged out in the structure above.", "r²SCAN had relaxed the crystal to 14.83 Å³ per atom.", "Band gap (B3LYP): 4.89 eV, direct. That is in the zone of the magnetic cell, which is twice as large as the crystal's primitive cell and folds its bands. On this structure r²SCAN's gap is 1.95 eV, and direct."]}, "run_times": {"this_calculation": ["r²SCAN single point, 15 runs: from 6 s (12 atoms, 36 k-points, light settings) to 47 s (24 atoms, 24 k-points, spin-polarised) on 4 vCPUs, summing to 4.7 min.", "r²SCAN single point, 4 runs (spin-polarised): from 6 s (24 atoms, 18 k-points, light settings) to 43 s (24 atoms, 120 k-points) on 16 vCPUs (AMD EPYC), summing to 2.0 min.", "r²SCAN relaxation (12 atoms, 48 k-points, spin-polarised, 6 steps): 24 s on 4 vCPUs (Intel Xeon).", "r²SCAN relaxation (24 atoms, 24 k-points, spin-polarised, 8 steps): 24 s on 16 vCPUs (AMD EPYC).", "B3LYP single point, 2 runs (spin-polarised): 54 s (12 atoms, 48 k-points) and 1.8 min (24 atoms, 24 k-points) on 16 vCPUs (AMD EPYC).", "PBEsol+U single point, 4 runs (spin-polarised): from 10 s to 17 s (both of those: 12 atoms, 36 k-points) on 4 vCPUs (Intel Xeon), summing to 52 s.", "PBEsol+U search for the lowest filling of the orbitals, 2 runs (spin-polarised, light settings): 2.2 min (24 atoms, 8 k-points) and 3.9 min (12 atoms, 36 k-points) on 4 vCPUs (Intel Xeon).", "B3LYP single point, 2 runs (spin-polarised): 1.8 min (12 atoms, 48 k-points) and 7.8 min (24 atoms, 24 k-points) on 16 vCPUs (AMD EPYC).", "B3LYP relaxation (24 atoms, 24 k-points, spin-polarised, 6 steps): 4.3 min on 16 vCPUs (Intel Xeon).", "B3LYP relaxation (12 atoms, 48 k-points, spin-polarised, 8 steps): 20 min on 16 vCPUs (AMD EPYC).", "r²SCAN single point with band energies, 2 runs (24 atoms, 120 k-points, spin-polarised): 38 s (bands at 30 k-points) and 53 s (bands at 85 k-points) on 16 vCPUs (AMD EPYC).", "B3LYP single point with band energies (24 atoms, 24 k-points, bands at 1 k-point, spin-polarised): 2.2 min on 16 vCPUs (AMD EPYC).", "Together these used 12 vCPU-hours."]}}